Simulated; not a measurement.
{"formula": "GdDyZn2As2O2", "space_group": "P4mm", "property": "effective masses", "method": {"name": "r²SCAN without spin–orbit coupling or phonons, as the bare bands' conductivity masses, averaged over each edge's carriers at 300 K", "program": "Our DFT code and BoltzTraP2 26.3.1", "known_error": "We have no test on magnets, whose masses depend strongly on the functional."}, "notes": ["A carrier's mass is the harmonic mean over directions.", "The distance to the next band is the least at one k-point, among the states within 0.1 eV of the edge.", "Spin–orbit coupling on its heavy atoms can change the masses markedly.", "Real 4f levels, which are left out, can lie within the gap, and then take the place of a band edge.", "The moments are held in their order, which a real crystal may have lost at 300 K. Another order, even of nearly the same energy, can halve or double a heavy mass.", "The remaining notes are on the crystal's structure and ground state.", "Dy is calculated as trivalent, with its 4f electrons held in the core, so their moment and levels are left out. Its PAW file is pslibrary's, regenerated with an added f projector that was set by agreement with VASP.", "The gap in r²SCAN is typically 20 to 30% too narrow, by our tests.", "r²SCAN can choose the wrong magnetic order, or give one to a crystal that really has none."], "values": {"electron_mass_mₑ": 0.4, "electron_masses_by_direction_mₑ": {"in the ab plane": 0.3, "along c": 1.2}, "electron_density_of_states_mass_mₑ": 0.59, "effective_density_of_conduction_states_at_300_K_per_cm3": 1.1e+19, "distance_to_the_next_conduction_band_of_its_spin_eV": 0.01, "hole_mass_mₑ": 0.4, "hole_masses_by_direction_mₑ": {"in the ab plane": 0.29, "along c": 1.9}, "hole_density_of_states_mass_mₑ": 2.5, "effective_density_of_valence_states_at_300_K_per_cm3": 1e+20, "distance_to_the_next_valence_band_of_its_spin_eV": 0.0}, "structure": {"cell": {"a": 3.948, "c": 8.89}, "sites": [["Gd", "1a", 0, 0, 0], ["Dy", "1b", 0.5, 0.5, 0.2485], ["Zn", "2c", 0.5, 0, 0.6254], ["As", "1a", 0, 0, 0.4463], ["As", "1b", 0.5, 0.5, 0.8053], ["O", "2c", 0.5, 0, 0.1285]], "relaxed_in": "r²SCAN", "starting_structure": "a calculated one from the Open Quantum Materials Database"}, "ground_state": {"method": "r²SCAN", "program": "our DFT code", "energy_above_hull_meV_per_atom": 1, "magnetic_order_without_the_4f_moments_of_Dy": "antiferromagnetic"}, "notes_on_the_results": {"notes": ["Two bands of one spin meet at the valence top, to within 5 meV.", "The magnetic cell is twice as large as the crystal's primitive cell. That folds the bands, so the next band can be the same one, brought from another wavevector."]}, "run_times": {"this_property": ["Our DFT code, r²SCAN single point with band energies, 6 runs (16 atoms, 150 k-points, spin-polarised): from 12 s (bands at 30 k-points) to 70 s (bands at 252 k-points) on 16 vCPUs, summing to 4.4 min.", "Our DFT code, r²SCAN single point with band energies (16 atoms, 150 k-points, bands at 1 k-point, spin-polarised): 71 s on 4 vCPUs (Intel Xeon).", "BoltzTraP2, band interpolation and Boltzmann transport (16 atoms, 16 bands, 640 irreducible k-points): 13 s on 4 vCPUs (AMD EPYC).", "Together these used 76 vCPU-minutes."]}}